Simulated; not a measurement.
{"formula": "Y3GaAl3", "space_group": "Imm2", "property": "relaxed structure and formation energy", "method": {"name": "r²SCAN", "program": "dft", "known_error": "On alloys and other crystals with few anions or none in our tests, it missed measured formation enthalpies by 0.05 eV per atom and volumes by 1.5% on average. Its competing phases and elements may have used any of our builds. Put on one zero, their energies agreed within 0.13 meV per atom in nine of ten, but about one magnetic run in fifty ended in another state."}, "notes": ["A learned potential took the relaxation's first steps, and DFT finished it. No distortion of lower symmetry was looked for, except any that an order of spins or orbitals brings, so the crystal may be unstable against one.", "The hull is built from a list of measured and predicted phases of these elements, in the same method. Most of those were relaxed by a learned potential and then loosely by DFT, which in a few left the potential's cell as it was.", "In our tests the cohesive energies of 22 transition metals missed by 0.4 eV per atom on average, and a compound carries its elements' errors in proportion.", "The states at the Fermi level are averaged over about 0.1 eV.", "A label such as Y1 counts that element's sites, in the structure's order.", "The formation energy is relative to hcp Y (ferromagnetic in r²SCAN, unlike the real metal; the moments lower that metal by about 40 meV per Y atom), α-Ga and fcc Al.", "Our list of phases has no other structure of this formula, so none was compared.", "r²SCAN can give a metal moments that are too large, or that the real one lacks, and can choose the wrong order."], "caution": "Some of these results are doubtful; see the notes after them.", "values": {"formation_energy_eV_per_atom": -0.55, "energy_above_hull_meV_per_atom": 57, "cohesive_energy_eV_per_atom": 4.26, "band_gap_eV": 0.0, "states_at_fermi_level_per_eV_per_atom": 0.49, "unenhanced_sommerfeld_coefficient_mJ_per_K2_per_mol_of_atoms": 1.16, "density_g_per_cm3": 4.32, "volume_Å3_per_atom": 22.92, "magnetic_order": "ferromagnetic", "kind_of_order_is_decided_in_this_method": false, "net_moment_μB_per_formula_unit": 0.91, "dimensions_of_bonding": 3, "is_polar": true, "nearest_neighbours_Å": {"Ga–Al": 2.53, "Al–Al": 2.62, "Y–Al": 3.07, "Y–Ga": 3.08}, "neighbours": {"Y1": "5 Al (4 at 3.07 and 1 at 3.28 Å), 2 Ga at 3.08 Å and 6 Y (4 at 3.66 and 2 at 3.79 Å)", "Y2": "7 Al (4 at 3.08, 2 at 3.11 and 1 at 3.26 Å) and 6 Y (4 at 3.66 and 2 at 3.79 Å)", "Y3": "4 Ga at 3.16 Å, 8 Al (4 at 3.17, 2 at 3.26 and 2 at 3.30 Å) and 2 Y at 3.79 Å", "Ga": "3 Al (1 at 2.53 and 2 at 2.60 Å) and 6 Y (2 at 3.08 and 4 at 3.16 Å)", "Al1": "2 Ga at 2.60 Å (115° apart) and 7 Y (4 at 3.07 and 3 at 3.26 Å)", "Al2": "2 Al at 2.62 Å (114° apart) and 7 Y (4 at 3.08, 1 at 3.28 and 2 at 3.30 Å)", "Al3": "1 Ga at 2.53 Å, 2 Al at 2.62 Å and 6 Y (2 at 3.11 and 4 at 3.17 Å)"}, "shortest_distances_of_other_pairs_Å": {"Ga–Ga": 3.79}, "lowest_mixture_of_other_formulas": [{"formula": "YAl2", "space_group": "Fd-3m", "share_of_atoms": 0.643, "formation_energy_eV_per_atom": -0.581, "structure_is_from": "the Materials Project"}, {"formula": "Y3Ga2", "space_group": "I4/mcm", "share_of_atoms": 0.357, "formation_energy_eV_per_atom": -0.653, "structure_is_from": "the Materials Project"}], "energy_above_that_mixture_meV_per_atom": 57}, "structure": {"cell": {"a": 3.79, "b": 4.386, "c": 19.304}, "sites": [["Y", "2a", 0, 0, 0], ["Y", "2a", 0, 0, 0.3841], ["Y", "2b", 0, 0.5, 0.1902], ["Ga", "2b", 0, 0.5, 0.6255], ["Al", "2a", 0, 0, 0.5528], ["Al", "2a", 0, 0, 0.8302], ["Al", "2b", 0, 0.5, 0.7563]], "relaxed_in": "r²SCAN", "before_relaxation": {"source": "a calculated one from the Alexandria database", "space_group": "Imm2", "cell": {"a": 3.789, "b": 4.405, "c": 19.335}, "sites": [["Y", "2a", 0, 0, 0], ["Y", "2a", 0, 0, 0.3845], ["Y", "2b", 0, 0.5, 0.1904], ["Ga", "2b", 0, 0.5, 0.6256], ["Al", "2a", 0, 0, 0.5515], ["Al", "2a", 0, 0, 0.8317], ["Al", "2b", 0, 0.5, 0.7569]]}}, "notes_on_the_results": {"notes": ["Another state ties with parallel spins, which are shown by convention.", "The magnetic order is undecided, since the lowest states are too close to rank with confidence."]}, "run_times": {"relaxation_and_ground_state": ["The learned potential PET-MAD, first guess at the structure, which DFT may not use (7 atoms): 8 s on 4 vCPUs (AMD EPYC).", "r²SCAN single point, 8 runs (7 atoms): from 12 s (320 k-points, light settings) to 26 s (320 k-points, spin-polarised, light settings) on 4 vCPUs (AMD EPYC), summing to 2.7 min.", "r²SCAN single point, 11 runs (spin-polarised): from 12 s (7 atoms, 560 k-points) to 1.9 min (28 atoms, 100 k-points, light settings) on 16 vCPUs (AMD EPYC), summing to 6.3 min.", "r²SCAN relaxation, 3 runs (spin-polarised): from 23 s (7 atoms, 243 k-points, 9 steps) to 29 s (14 atoms, 280 k-points, 5 steps) on 16 vCPUs (AMD EPYC), summing to 77 s.", "r²SCAN single point with band energies (7 atoms, 560 k-points, bands at 229 k-points, spin-polarised): 21 s on 16 vCPUs (AMD EPYC).", "Together these used 2.3 vCPU-hours."]}}